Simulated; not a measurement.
{"formula": "K3OI", "space_group": "Pm-3m", "property": "point defect", "of": {"defect": "interstitial I"}, "method": {"name": "HSE06 supercell at one k-point, with the atoms held where r²SCAN+rVV10 left them after a search in PBEsol, and corrected for its size", "program": "VASP 6.6.1, with our DFT code for the band gap and the permittivities, and pydefect 0.10.1 for the correction", "known_error": "This sort of defect wasn't checked systematically, but donors' levels deeper than 0.1 eV were 0.3 eV from measured ones on average, and anion vacancies' 0.5 eV; it binds localised holes less deeply than our study in r²SCAN, by up to 2 eV in the widest gaps."}, "notes": ["Charges from +1 to −1 were calculated, in a supercell of 50 atoms whose images lie 11.7 Å apart. There, at one mean-value k-point, away from Γ, VASP relaxed twelve defect structures with PBEsol, and then, with r²SCAN+rVV10, the best at each charge that the defect held. A relaxation stops, often at its first step in the second functional, once it is predicted to gain under 4 meV more in the first or 8 meV in the second, and that gain is counted. One that runs out of steps may have up to 50 meV left. The size correction (after Kumagai and Oba) uses a static permittivity of 7.8.", "VASP then ran HSE06 on three of the defect's structures and on the perfect cell, with the atoms held. Those are the states that were stable in r²SCAN or might become so, and the hybrid hasn't tested any other charge. The valence-band top is the perfect cell's highest level, moved by r²SCAN's step from its k-point to the true top, and the gap of 2.4 eV is HSE06's by our DFT code. These values leave out spin–orbit coupling, which hardly changes the ground state's gap.", "Only its likeliest places were calculated, so a lower one may have been missed. Only the nearest neighbours are listed, so longer bonds may be left out.", "The remaining notes are on the crystal's structure and ground state.", "The gap in r²SCAN+rVV10 is typically 20 to 30% too narrow, by our tests."], "caution": "Some of these results are doubtful; see the notes after them.", "structure": {"cell": {"a": 5.25}, "sites": [["K", "3c", 0, 0.5, 0.5], ["O", "1b", 0.5, 0.5, 0.5], ["I", "1a", 0, 0, 0]], "relaxed_in": "r²SCAN+rVV10", "starting_structure": "a measured one from the Crystallography Open Database"}, "values": {"host_band_gap_eV": 2.37, "stable_charges": null, "transition_levels": [{"charges": "+1/-1", "above_valence_band_eV": null, "below_conduction_band_eV": null}]}, "ground_state": {"method": "r²SCAN+rVV10", "program": "our DFT code", "energy_above_hull_meV_per_atom": 0, "magnetic_order": "none"}, "notes_on_the_results": {"notes": ["As the Fermi level rises through the gap, the defect's charge seems to go from +1 to −1. (+1/−1) isn't settled: at a charge of 0, the study in r²SCAN, with self-interaction taken out, traps its hole, and the hybrid binds it less than that study does, and by under 0.6 eV if at all, on a structure from that study. Whatever that state's energy, the charges +1 and −1 cross 0.63 eV above the valence-band top and 1.74 eV below the conduction-band bottom, so the acceptor level is at least that deep. The charge of +1 may not be stable at all, since the state at a charge of 0 may lie lower.", "Counting from the valence-band top, the study from r²SCAN+rVV10's energies, in the same gap, has (+1/0) unsettled at 0.30 eV; (0/−1) at 0.85 eV. That study's energy at a charge of 0 isn't plain r²SCAN's, whose self-interaction tends to spread a carrier. The trapped hole's energy is taken from its orbital, as calculated in the same structure without that carrier.", "At a charge of −1, it has 8 K at 3.13 to 3.64 Å and 1 I at 3.34 Å, and one I atom has moved 1.6 Å away from it. At a charge of +1, it has 1 O at 2.04 Å, and one I atom has moved 0.9 Å away from it.", "With self-interaction taken out, the study in r²SCAN traps a hole 0.85 eV from the valence-band top, at a charge of 0. Methods can differ by half an eV or more on such a carrier, even on one structure.", "These further numbers aren't settled. A state at a charge of 0 isn't counted, since a carrier is bound less than in r²SCAN with its self-interaction taken out. If it is counted, then by HSE06's own states, at +1, 0 and −1, the metastable (0/−1) lies 0.42 eV above the valence-band top.", "The remaining notes are on the crystal's structure and ground state.", "Learned potentials relaxed some other structures of this formula and put them higher, and DFT didn't calculate them, so one may still be lower."]}, "run_times": {"this_property": ["Our DFT code, r²SCAN single point, 2 runs (5 atoms): 5 s (54 k-points) and 5 s (256 k-points) on 4 vCPUs (AMD EPYC).", "Our DFT code, r²SCAN single point with band energies, 2 runs (5 atoms, 54 k-points): 5 s (bands at 2 k-points) and 7 s (bands at 36 k-points) on 4 vCPUs (AMD EPYC).", "Our DFT code, HSE06 single point (5 atoms, 54 k-points): 9 s on 16 vCPUs (AMD EPYC).", "Our DFT code, r²SCAN single point with band energies (5 atoms, 128 k-points, bands at 4 k-points): 6 s on 4 vCPUs (AMD EPYC).", "Our DFT code, r²SCAN DFPT Γ-point phonons, permittivity and Born charges with their ground state (5 atoms, 5×5×5 k-mesh, further k-points of its own for the field's response): 32 s on 4 vCPUs (AMD EPYC).", "pydefect, finite-size charge corrections, 24 runs: 2 to 3 s each on 4 vCPUs (AMD EPYC), summing to 58 s.", "Its runs, timed or not, include those on the perfect crystal, and the semilocal search for the defect's structures."]}}